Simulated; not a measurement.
{"formula": "Ca3Pt4In7", "space_group": "C2/m", "property": "relaxed structure and formation energy", "method": {"name": "r²SCAN", "program": "our DFT code", "known_error": "On alloys and other crystals with few anions or none in our tests, it missed measured formation enthalpies by 0.05 eV per atom and volumes by 1.5% on average. Its competing phases and elements may have used any of our builds. Put on one zero, their energies agreed within 0.13 meV per atom in nine of ten, but about one magnetic run in fifty ended in another state."}, "notes": ["A learned potential took the relaxation's first steps, and DFT finished it. No distortion of lower symmetry was looked for, except any that an order of spins or orbitals brings, so the crystal may be unstable against one.", "The values with spin–orbit coupling rest on a further run, with no atom moved. All the others leave it out. In our tests on six compounds, our DFT code and VASP differed by 0.01 eV per atom on average in the coupling's effect on the formation energy.", "The hull is built from a list of measured and predicted phases of these elements, in the same method. Most of those were relaxed by a learned potential and then loosely by DFT, which in a few left the potential's cell as it was.", "In our tests the cohesive energies of 22 transition metals missed by 0.4 eV per atom on average, and a compound carries its elements' errors in proportion.", "The states at the Fermi level are averaged over about 0.1 eV.", "A label such as Ca1 counts that element's sites, in the structure's order.", "The formation energy is relative to fcc Ca, fcc Pt and tetragonal In.", "Our list of phases has no other structure of this formula, so none was compared."], "values": {"formation_energy_eV_per_atom": -0.754, "energy_above_hull_meV_per_atom": 49, "cohesive_energy_eV_per_atom": 4.02, "band_gap_eV": 0.0, "states_at_fermi_level_per_eV_per_atom": 0.38, "unenhanced_sommerfeld_coefficient_mJ_per_K2_per_mol_of_atoms": 0.91, "density_g_per_cm3": 9.02, "volume_Å3_per_atom": 22.41, "magnetic_order": "none", "formation_energy_with_spin_orbit_eV_per_atom": -0.735, "band_gap_with_spin_orbit_eV": 0.0, "states_at_fermi_level_with_spin_orbit_per_eV_per_atom": 0.38, "dimensions_of_bonding": 3, "is_polar": false, "nearest_neighbours_Å": {"Pt–In": 2.68, "Ca–Pt": 3.17}, "neighbours": {"Ca1": "6 Pt (2 at 3.17 and 4 at 3.46 Å) and 10 In (4 at 3.62, 4 at 3.66 and 2 at 3.67 Å)", "Ca2": "4 Pt at 3.18 Å and 10 In at 3.23 to 3.66 Å", "Pt1": "6 In at 2.77 to 2.85 Å and 3 Ca (1 at 3.17 and 2 at 3.18 Å)", "Pt2": "5 In at 2.68 to 2.80 Å and 4 Ca (2 at 3.18 and 2 at 3.46 Å)", "In1": "2 Pt at 2.85 Å, 6 In at 3.12 Å and 4 Ca at 3.53 Å [cuboctahedron]", "In2 and In4": "3 Pt at 2.71 to 2.80 Å, 5 In at 3.02 to 3.32 Å and 4 Ca at 3.31 to 3.67 Å", "In3": "4 Pt (1 at 2.68, 2 at 2.77 and 1 at 2.81 Å), 1 In at 3.02 Å and 5 Ca (2 at 3.23, 1 at 3.37 and 2 at 3.66 Å) [2 more In at 3.40 Å]"}, "lowest_mixture_of_other_formulas": [{"formula": "CaPtIn2", "space_group": "Cmcm", "share_of_atoms": 0.571, "formation_energy_eV_per_atom": -0.824, "structure_is_from": "the Materials Project"}, {"formula": "PtIn2", "space_group": "Fm-3m", "share_of_atoms": 0.214, "formation_energy_eV_per_atom": -0.608, "structure_is_from": "the Materials Project"}, {"formula": "CaPtIn", "space_group": "Pnma", "share_of_atoms": 0.214, "formation_energy_eV_per_atom": -0.944, "structure_is_from": "the Materials Project"}], "energy_above_that_mixture_meV_per_atom": 49}, "structure": {"cell": {"a": 16.588, "b": 4.461, "c": 10.053, "beta": 122.48}, "sites": [["Ca", "2a", 0, 0, 0], ["Ca", "4i", 0.3059, 0, 0.2958], ["Pt", "4i", 0.1177, 0, 0.8353], ["Pt", "4i", 0.3367, 0, 0.7231], ["In", "2c", 0, 0, 0.5], ["In", "4i", 0.1624, 0, 0.4311], ["In", "4i", 0.3165, 0, 0.9706], ["In", "4i", 0.4969, 0, 0.7141]], "relaxed_in": "r²SCAN", "before_relaxation": {"source": "a calculated one from the Alexandria database", "space_group": "C2/m", "cell": {"a": 16.72, "b": 4.509, "c": 10.105, "beta": 122.41}, "sites": [["Ca", "2a", 0, 0, 0], ["Ca", "4i", 0.3058, 0, 0.2959], ["Pt", "4i", 0.1176, 0, 0.8355], ["Pt", "4i", 0.3363, 0, 0.7235], ["In", "2c", 0, 0, 0.5], ["In", "4i", 0.1629, 0, 0.4308], ["In", "4i", 0.3161, 0, 0.9707], ["In", "4i", 0.4968, 0, 0.7149]]}}, "notes_on_the_results": {"notes": ["No lower state came from starting with parallel or opposed spins."]}, "run_times": {"relaxation_and_ground_state": ["The learned potential PET-MAD, first guess at the structure, which DFT may not use (14 atoms): 11 s on 4 vCPUs (AMD EPYC).", "Our DFT code, r²SCAN single point, 3 runs (14 atoms): from 20 s to 23 s (both of those: 120 k-points, light settings) on 4 vCPUs, summing to 66 s.", "Our DFT code, r²SCAN single point, 8 runs: from 12 s (14 atoms, 120 k-points, spin-polarised, light settings) to 23 s (28 atoms, 60 k-points, spin-polarised, light settings) on 16 vCPUs, summing to 2.2 min.", "Our DFT code, r²SCAN relaxation (14 atoms, 135 k-points, 5 steps): 11 s on 16 vCPUs (AMD EPYC).", "Our DFT code, r²SCAN single point with band energies (14 atoms, 144 k-points, bands at 218 k-points): 31 s on 16 vCPUs (AMD EPYC).", "Our DFT code, r²SCAN single point with density of states (14 atoms, 81 k-points, 648-point k-mesh for the density of states): 17 s on 16 vCPUs (AMD EPYC).", "Our DFT code, r²SCAN+SOC single point with density of states (14 atoms, 81 k-points, 648-point k-mesh for the density of states): 75 s on 16 vCPUs (AMD EPYC).", "Together these used 77 vCPU-minutes."]}}